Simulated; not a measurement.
{"formula": "V4WFe", "space_group": "P4/mmm", "property": "magnetic ordering temperature, exchange couplings and magnons", "method": {"name": "r²SCAN linear response, with a classical Monte Carlo", "program": "The DFT code and UppASD 6.0.2"}, "notes": ["The spins are turned slightly, with all the electrons free to relax, and the energy is mapped on E = −Σ J e·e over pairs of unit vectors, so a positive J favours parallel spins.", "The Curie–Weiss temperature is much rougher than an ordering temperature, and can have the wrong sign where couplings compete.", "A coupling's neighbours are the number of such pairs that an atom of its first site has, on average.", "An element's sites are numbered as they come in the structure.", "The values leave out spin–orbit coupling.", "The remaining notes are on the crystal's structure and ground state.", "r²SCAN puts the magnetic metals Cr, Fe and Co too low in energy beside many of their compounds, so one that has been made can seem unstable, most of all where that element is among its competing phases.", "r²SCAN can give a metal moments that are too large, or that the real one lacks, and can choose the wrong order."], "caution": "Some of these results are doubtful; see the notes after them.", "values": {"neel_temperature_K": 924, "mean_field_temperature_K": 1420, "curie_weiss_temperature_K": -2080, "model_keeps_the_order": true, "magnon_bandwidth_meV": 659, "fastest_magnon_speed_km_per_s": 130, "slowest_magnon_speed_km_per_s": 98, "mean_spins_with_what_they_induce_μB": {"V1": 1.12, "V2": 0.39, "Fe": 1.93}, "chief_couplings": [{"pair": "V1–Fe", "distance_Å": 2.56, "neighbours": 4, "spins": "opposed", "J_meV": -61.0}, {"pair": "V1–Fe", "distance_Å": 4.96, "neighbours": 8, "spins": "opposed", "J_meV": -9.3}, {"pair": "V1–V2", "distance_Å": 2.59, "neighbours": 4, "spins": "opposed", "J_meV": -15.2}, {"pair": "V1–V2", "distance_Å": 5.06, "neighbours": 4, "spins": "parallel", "J_meV": 1.7}, {"pair": "V1–V1", "distance_Å": 2.87, "neighbours": 1, "spins": "parallel", "J_meV": -3.2}, {"pair": "V1–V1", "distance_Å": 3.0, "neighbours": 4, "spins": "parallel", "J_meV": -27.8}, {"pair": "V1–V1", "distance_Å": 4.15, "neighbours": 4, "spins": "parallel", "J_meV": -5.0}, {"pair": "V2–Fe", "distance_Å": 2.93, "neighbours": 1, "spins": "parallel", "J_meV": -1.9}, {"pair": "V2–V2", "distance_Å": 3.0, "neighbours": 4, "spins": "parallel", "J_meV": -1.0}, {"pair": "Fe–Fe", "distance_Å": 3.0, "neighbours": 4, "spins": "parallel", "J_meV": 9.0}, {"pair": "Fe–Fe", "distance_Å": 4.24, "neighbours": 4, "spins": "parallel", "J_meV": -16.0}]}, "structure": {"cell": {"a": 3.001, "c": 8.952}, "sites": [["V", "2g", 0, 0, 0.34], ["V", "2h", 0.5, 0.5, 0.1731], ["W", "1a", 0, 0, 0], ["Fe", "1d", 0.5, 0.5, 0.5]], "relaxed_in": "r²SCAN", "starting_structure": "a calculated one from the Alexandria database"}, "ground_state": {"method": "r²SCAN", "program": "dft", "energy_above_hull_meV_per_atom": 5, "magnetic_order": "antiferromagnetic"}, "notes_on_the_results": {"notes": ["In this calculation it is a metal.", "All of one atom's couplings add up to: V1 +237, V2 +44.3, Fe +567 meV. In such a sum each counts as positive where it favours this order. The model fades them out between 12 and 24 Å, and each sum is of the faded ones, though the chief couplings are given whole. In the model, parallel spins lie 311 meV per spin above this order, with the structure held.", "In the model this order is stable against every small turn, so no spiral, canting or other order lies lower.", "Near its ordering temperature its more weakly coupled spins have lost most of their order, which loosens the ties among the rest. So that temperature is from a second Monte Carlo, on a larger sample that is shaped for the stiffness left there. It is only an estimate, and may be the temperature at which the order spreads across one of that sample's layers. Pairs with the small moments of V1 and V2 carry 93% of the couplings. Such moments change their size as they turn, which the model leaves out, so the temperatures are rough. Couplings that oppose this order cancel 37% of those that favour it. The Monte Carlo's figure is sensitive to errors in that share.", "The magnons are from linear spin-wave theory without anisotropy. The higher magnons would be broadened by the electrons' spin flips.", "The response is on a k-mesh of 768 points, with a smearing of 0.1 eV.", "A metal's distant couplings converge slowly. In our test on 142 metals of up to 16 atoms, by the force theorem, a k-mesh 1.5 times as fine, with the couplings faded out by 36 Å, changed the mean-field temperature by a median 1%. It changed those stiffnesses and magnon speeds that we would give as values by a median 3%, and one in ten by over 14%, and it reversed the order's stability against small turns in 9 of the metals."]}, "run_times": {"this_property": ["r²SCAN single point (12 atoms, 98 k-points, spin-polarised, light settings): 13 s on 4 vCPUs (AMD EPYC).", "r²SCAN single point with exchange couplings (12 atoms, 768 k-points, spin-polarised): 17 min on 16 vCPUs (Intel Xeon).", "UppASD, classical Heisenberg Monte Carlo temperature scan with the model's ground state and spin waves (10 spins and 17,892 couplings per cell, supercells of some thousands of spins): 43 min on 4 vCPUs (AMD EPYC).", "UppASD, classical Heisenberg Monte Carlo temperature scan on a larger sample (a supercell of some tens of thousands of spins): 48 min on 16 vCPUs (AMD EPYC).", "Together these used 20 vCPU-hours."]}}